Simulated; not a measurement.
{"material": "amorphous SiO₂/largely crystalline HfO₂ with an oxide layer of 75% Ce and 25% Sr", "family": "dipole layers between amorphous silica and largely crystalline hafnia", "design": {"dopant": "Sr", "codopant": "Ce", "share": 75}, "added_cations_1e14_per_cm2": {"Ce": 5.44, "Sr": 1.81}, "method": "Learned potentials made this structure. NEP89 quenched the two films, and PET-MAD relaxed them, and then, with every mass set to 25 u, melted the middle of the stack at 5000 K, held it at 3200 K for 4.5 ps, cooled it to 1400 K in 9 ps and then to 100 K, and relaxed it. r²SCAN at 500 eV (PAW, Γ point, dipole correction) then relaxed it for up to 12 steps, towards 0.12 eV/Å. Atoms tagged 0 stayed where the potentials put them, and those tagged 2 moved as one body. The undoped stacks' and crystalline oxides' values were calculated beforehand in the DFT code, with the same PAW files. A threshold shift is the vacuum step of a blank, which is the same stack with a layer of HfO₂, less this stack's.", "check_against_measurements": "This method missed its check: for six elements, differences between mean shifts were 0.32 V off, where 0.25 was allowed and predicting no change gives 0.44. That supports a large change's direction, and not its size. The other quantities are unchecked. No measured shift was compared for Ce. Measured with Sr alone, in other stacks: the most negative of five caps of unknown dose (Kirsch et al., Applied Physics Letters, 2008), whose shifts were 0.25 to 0.6 V in size (Sivasubramani et al., VLSI Symposium 2007).", "limits": "There is no silicon channel, gate metal or fixed charge, and the layer was put at the interface by hand. The potentials have no explicit long-range electrostatics. PET-MAD's energies favour large dipoles more than r²SCAN's do, so it probably exaggerates differences between layers. The slab's free faces can set its gap. The melt's height is fixed by an assumed volume for each oxide, which the added thickness mostly repeats.", "note": "This is one small glass. Its step scatters from glass to glass by 0.6 to 1.2 V, depending on the layer, so only the mean of many is a prediction. A state's shares are as the DFT code divides it among the atoms, and another division would give other shares.", "zero_of_the_shifts": "The blank only adds HfO₂ to HfO₂, which should shift nothing, yet its vacuum step lies 0.26 ± 0.05 V from that of the stack with no layer, for an unknown cause. So the zero of these shifts is unsure by about that much, and those from the blank were mostly more negative than the measured ones.", "threshold_shift_of_all_cells_V": {"mean": -0.599, "standard_error": 0.063, "cells": 122, "mean_from_the_stack_with_no_layer": -0.347}, "r2SCAN": {"vacuum_step_hafnia_less_silica_eV": -0.73, "slab_gap_eV": 1.411, "highest_filled_state_shares": {"Si": 0.0, "O": 0.93, "Hf": 0.04, "Ce": 0.03, "Sr": 0.0}, "lowest_empty_state_shares": {"Si": 0.0, "O": 0.04, "Hf": 0.0, "Ce": 0.96, "Sr": 0.0}, "threshold_shift_V": -0.122, "largest_force_left_eV_per_angstrom": 0.114, "dopants": {"Ce": {"effective_coordination_number": 4.48, "oxygen_bond_angstrom": 2.202, "share_of_its_oxygens_on_Si": 0.19, "share_of_its_oxygens_on_Hf": 0.78}, "Sr": {"effective_coordination_number": 5.76, "oxygen_bond_angstrom": 2.62, "share_of_its_oxygens_on_Si": 0.0, "share_of_its_oxygens_on_Hf": 0.91}}, "Si_O_Si_bridges": 45, "oxygens_on_one_Si": 6, "O_O_bonds": 0}, "structure_from_the_learned_potentials": {"cell_angstrom": [10.5, 10.5, 30.0], "elements": "Si O Si O O O O O O Si O O O O Si Si O Si O Si O O O O Si O Si Si O O Si O O Si Si Si O O O Si O Si O O O Si Si Si Si O O O O O O O O O O O Si Si O O Si O O Si O O O O O O O Hf Hf O O Hf O O O Hf O O Hf O Hf O O Hf O Hf O O Hf Hf O O Hf O O Hf O O O O Hf Hf Hf O O O O O Hf O Hf O O O O O O O O Hf Hf O O O Hf Hf Hf O O O O O O Hf Hf O O O O O O O O O Ce Ce Ce O Sr O O Ce Ce Ce O Sr O O", "tags": "0001010000110101000111100111100111110110010100100001100100011101111000111121211111212121212121111122121121212222111221222221121112212212122212221111111111111111111111", "positions_angstrom": [[9.522, 5.212, 6.683], [1.116, 10.161, 7.894], [8.882, 2.516, 6.677], [5.771, 6.476, 14.492], [2.77, 6.05, 5.851], [9.777, 5.526, 12.518], [8.828, 3.955, 5.9], [6.67, 3.954, 9.249], [2.35, 8.626, 5.969], [1.227, 9.735, 6.304], [10.406, 8.009, 12.723], [4.546, 0.119, 11.537], [7.623, 1.512, 6.41], [4.58, 8.302, 10.329], [9.323, 7.994, 6.623], [3.369, 4.43, 9.422], [2.025, 3.406, 5.589], [4.542, 7.228, 9.134], [2.175, 1.933, 7.639], [2.973, 0.322, 11.304], [8.4, 1.224, 10.832], [0.777, 1.817, 9.812], [2.484, 1.799, 11.797], [5.944, 7.46, 8.315], [6.15, 8.318, 6.935], [3.732, 9.661, 18.272], [9.193, 7.026, 12.184], [10.076, 8.055, 9.718], [2.81, 0.245, 9.696], [8.635, 5.38, 8.051], [1.447, 2.0, 6.182], [6.899, 9.584, 10.67], [6.118, 2.333, 11.203], [7.284, 7.071, 14.564], [9.446, 4.035, 11.937], [1.439, 2.754, 10.984], [1.71, 0.561, 5.461], [4.236, 3.097, 9.655], [4.737, 2.652, 17.563], [3.375, 7.465, 6.419], [9.518, 6.581, 5.841], [7.456, 1.896, 11.992], [7.717, 8.217, 6.515], [4.224, 5.765, 9.788], [3.365, 7.484, 8.045], [2.111, 4.739, 6.565], [1.406, 8.188, 11.98], [8.258, 4.146, 9.026], [6.875, 0.624, 7.576], [3.033, 4.495, 7.86], [9.944, 7.774, 8.129], [7.178, 0.896, 13.197], [0.32, 3.182, 12.065], [5.924, 9.937, 7.028], [8.842, 2.826, 8.274], [9.62, 9.545, 10.174], [4.935, 7.755, 5.964], [0.576, 4.932, 7.063], [10.242, 9.147, 5.935], [1.055, 7.829, 10.398], [8.215, 10.326, 10.044], [5.77, 2.683, 9.673], [5.98, 1.523, 8.568], [9.032, 7.127, 10.579], [5.439, 9.267, 11.329], [9.071, 4.289, 10.395], [8.282, 6.054, 15.36], [1.67, 0.915, 8.792], [10.326, 1.927, 6.305], [8.086, 10.448, 8.421], [2.072, 4.128, 10.367], [2.33, 7.226, 12.887], [2.056, 9.683, 12.031], [2.236, 3.977, 18.682], [1.41, 4.668, 24.534], [2.835, 8.153, 17.244], [8.416, 6.113, 23.004], [8.32, 8.762, 20.249], [8.178, 0.796, 20.886], [0.198, 8.186, 20.227], [0.346, 2.721, 16.868], [5.234, 8.314, 20.151], [6.658, 2.277, 22.528], [0.906, 2.424, 18.832], [1.404, 2.224, 24.472], [2.806, 2.039, 15.501], [3.159, 3.52, 24.111], [1.551, 6.38, 20.735], [6.66, 3.527, 24.115], [0.268, 5.482, 16.854], [4.913, 9.918, 24.531], [3.687, 0.759, 16.678], [10.157, 7.52, 22.513], [3.539, 7.204, 20.32], [1.582, 1.372, 20.665], [10.448, 4.043, 19.697], [8.833, 10.496, 19.022], [2.981, 0.101, 19.98], [6.663, 10.247, 22.718], [8.416, 9.925, 24.529], [0.942, 2.572, 15.01], [3.163, 4.991, 22.719], [2.209, 8.886, 20.548], [6.47, 9.718, 20.641], [10.16, 10.246, 22.707], [10.095, 4.088, 14.659], [3.158, 2.27, 22.523], [2.596, 6.819, 15.655], [4.914, 0.862, 23.009], [10.163, 8.774, 24.097], [1.411, 0.858, 22.996], [10.152, 2.274, 22.517], [3.299, 6.444, 18.456], [2.931, 9.602, 15.712], [7.891, 4.577, 18.087], [8.412, 2.232, 24.48], [4.914, 6.109, 23.007], [0.144, 9.947, 19.304], [3.165, 8.772, 24.101], [6.674, 7.525, 22.522], [3.167, 7.518, 22.518], [3.165, 10.243, 22.71], [4.907, 4.67, 24.539], [7.359, 7.633, 17.797], [1.192, 7.784, 18.34], [1.413, 7.477, 24.466], [2.505, 1.26, 18.294], [6.418, 9.168, 16.958], [9.007, 4.488, 16.398], [8.423, 7.481, 24.479], [6.662, 4.998, 22.725], [6.65, 10.399, 18.77], [8.411, 0.866, 23.002], [1.412, 6.104, 23.0], [1.002, 5.659, 18.785], [4.906, 2.227, 24.484], [8.397, 10.363, 16.988], [4.918, 7.478, 24.477], [8.412, 4.675, 24.536], [10.162, 4.992, 22.715], [4.788, 5.792, 20.905], [6.668, 8.775, 24.107], [10.159, 3.521, 24.107], [1.414, 9.918, 24.521], [9.251, 1.946, 18.822], [4.85, 8.026, 16.497], [5.435, 8.603, 12.778], [5.688, 0.487, 16.263], [9.742, 6.688, 19.332], [10.282, 1.044, 14.425], [2.102, 4.356, 14.541], [4.808, 0.596, 20.843], [8.36, 0.647, 14.98], [0.881, 5.916, 14.566], [6.72, 2.26, 17.75], [7.271, 8.62, 15.16], [3.56, 4.508, 16.558], [8.25, 5.398, 20.979], [7.869, 7.245, 13.024], [7.497, 6.518, 19.412], [8.561, 3.247, 20.541], [4.165, 7.94, 14.327], [6.58, 2.965, 19.763], [4.167, 3.468, 20.374], [8.225, 3.214, 12.588], [7.968, 2.706, 15.978]]}, "structure_after_r2SCAN": {"cell_angstrom": [10.5, 10.5, 30.0], "elements": "Si O Si O O O O O O Si O O O O Si Si O Si O Si O O O O Si O Si Si O O Si O O Si Si Si O O O Si O Si O O O Si Si Si Si O O O O O O O O O O O Si Si O O Si O O Si O O O O O O O Hf Hf O O Hf O O O Hf O O Hf O Hf O O Hf O Hf O O Hf Hf O O Hf O O Hf O O O O Hf Hf Hf O O O O O Hf O Hf O O O O O O O O Hf Hf O O O Hf Hf Hf O O O O O O Hf Hf O O O O O O O O O Ce Ce Ce O Sr O O Ce Ce Ce O Sr O O", "tags": "0001010000110101000111100111100111110110010100100001100100011101111000111121211111212121212121111122121121212222111221222221121112212212122212221111111111111111111111", "positions_angstrom": [[9.522, 5.212, 6.683], [1.116, 10.161, 7.894], [8.882, 2.516, 6.677], [5.855, 6.251, 14.346], [2.77, 6.05, 5.851], [9.841, 5.444, 12.534], [8.828, 3.955, 5.9], [6.67, 3.954, 9.249], [2.35, 8.626, 5.969], [1.227, 9.735, 6.304], [10.476, 7.949, 12.706], [4.563, 0.086, 11.54], [7.623, 1.512, 6.41], [4.58, 8.283, 10.344], [9.323, 7.994, 6.623], [3.373, 4.421, 9.423], [2.025, 3.406, 5.589], [4.542, 7.228, 9.134], [2.175, 1.933, 7.639], [2.992, 0.279, 11.297], [8.409, 1.184, 10.843], [0.772, 1.803, 9.803], [2.489, 1.754, 11.793], [5.944, 7.46, 8.315], [6.15, 8.318, 6.935], [3.878, 9.32, 18.211], [9.284, 6.95, 12.179], [10.11, 8.027, 9.718], [2.818, 0.237, 9.688], [8.635, 5.38, 8.051], [1.447, 2.0, 6.182], [6.907, 9.544, 10.656], [6.134, 2.304, 11.201], [7.359, 6.842, 14.517], [9.453, 3.97, 11.932], [1.453, 2.718, 10.976], [1.71, 0.561, 5.461], [4.246, 3.096, 9.656], [4.824, 2.253, 17.552], [3.375, 7.465, 6.419], [9.518, 6.581, 5.841], [7.46, 1.849, 12.006], [7.717, 8.217, 6.515], [4.221, 5.763, 9.784], [3.365, 7.484, 8.045], [2.111, 4.739, 6.565], [1.47, 8.116, 11.964], [8.258, 4.146, 9.026], [6.875, 0.624, 7.576], [3.033, 4.495, 7.86], [9.944, 7.774, 8.129], [7.181, 0.825, 13.19], [0.318, 3.112, 12.04], [5.924, 9.937, 7.028], [8.842, 2.826, 8.274], [9.624, 9.506, 10.176], [4.935, 7.755, 5.964], [0.576, 4.932, 7.063], [10.242, 9.147, 5.935], [1.102, 7.801, 10.374], [8.223, 10.294, 10.042], [5.779, 2.678, 9.679], [5.98, 1.523, 8.568], [9.104, 7.06, 10.578], [5.457, 9.235, 11.342], [9.066, 4.267, 10.401], [8.343, 5.779, 15.264], [1.67, 0.915, 8.792], [10.326, 1.927, 6.305], [8.086, 10.448, 8.421], [2.081, 4.103, 10.375], [2.392, 7.122, 12.836], [2.096, 9.622, 12.024], [2.31, 3.59, 18.617], [1.493, 4.244, 24.516], [2.992, 7.76, 17.24], [8.498, 5.689, 22.986], [8.404, 8.372, 20.267], [8.271, 0.399, 20.873], [0.306, 7.794, 20.219], [0.377, 2.412, 16.817], [5.368, 7.866, 20.069], [6.741, 1.853, 22.51], [0.969, 2.045, 18.782], [1.486, 1.8, 24.454], [2.842, 1.644, 15.465], [3.242, 3.096, 24.093], [1.646, 5.982, 20.69], [6.743, 3.103, 24.097], [0.313, 5.156, 16.798], [4.996, 9.495, 24.513], [3.798, 0.444, 16.66], [10.24, 7.096, 22.495], [3.636, 6.786, 20.311], [1.667, 0.998, 20.609], [10.528, 3.673, 19.666], [8.91, 10.107, 19.016], [3.052, -0.281, 19.932], [6.746, 9.823, 22.7], [8.499, 9.501, 24.511], [0.992, 2.243, 14.979], [3.246, 4.567, 22.701], [2.316, 8.501, 20.513], [6.547, 9.299, 20.634], [10.242, 9.822, 22.689], [10.175, 3.805, 14.578], [3.241, 1.846, 22.505], [2.693, 6.49, 15.614], [4.996, 0.438, 22.991], [10.246, 8.35, 24.079], [1.494, 0.434, 22.978], [10.234, 1.85, 22.499], [3.448, 6.053, 18.421], [3.13, 9.217, 15.659], [7.913, 4.269, 17.938], [8.494, 1.808, 24.462], [4.996, 5.686, 22.989], [0.219, 9.547, 19.277], [3.247, 8.348, 24.083], [6.756, 7.101, 22.504], [3.249, 7.094, 22.5], [3.248, 9.819, 22.692], [4.99, 4.247, 24.521], [7.615, 7.438, 17.803], [1.337, 7.383, 18.324], [1.495, 7.053, 24.448], [2.539, 0.855, 18.229], [6.447, 8.824, 17.016], [9.052, 4.178, 16.292], [8.505, 7.057, 24.461], [6.745, 4.574, 22.707], [6.732, 10.041, 18.788], [8.494, 0.442, 22.984], [1.495, 5.681, 22.982], [1.084, 5.271, 18.751], [4.989, 1.804, 24.466], [8.424, 10.151, 16.98], [5.001, 7.054, 24.459], [8.495, 4.251, 24.518], [10.244, 4.568, 22.697], [4.849, 5.365, 20.89], [6.751, 8.351, 24.089], [10.241, 3.097, 24.089], [1.497, 9.495, 24.504], [9.334, 1.573, 18.842], [4.983, 7.566, 16.528], [5.486, 8.564, 12.788], [5.802, 0.137, 16.228], [9.848, 6.311, 19.314], [10.285, 0.756, 14.396], [2.192, 4.013, 14.539], [4.878, 0.174, 20.819], [8.342, 0.301, 14.934], [0.984, 5.596, 14.547], [6.861, 1.931, 17.745], [7.322, 8.35, 15.191], [3.66, 4.147, 16.545], [8.331, 5.006, 20.931], [7.959, 7.163, 13.013], [7.617, 6.164, 19.346], [8.692, 2.852, 20.62], [4.24, 7.697, 14.289], [6.73, 2.662, 19.747], [4.266, 3.039, 20.358], [8.222, 3.176, 12.589], [8.025, 2.384, 15.914]]}, "run_times": ["melt and quench of 2 cells with the learned potential PET-MAD, 64 runs (166 atoms): 2,033 to 5,588 s each on 4 vCPUs (AMD EPYC, Intel Xeon).", "r²SCAN relaxation, 128 runs (166 atoms): 487 to 14,001 s each on 16 vCPUs (AMD EPYC, Intel Xeon).", "HSE06 single point, 4 runs (166 atoms): 531 to 1,068 s each on 16 vCPUs (AMD EPYC, Intel Xeon)."]}